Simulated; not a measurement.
{"formula": "BaCuTaS4", "space_group": "P2_1/m", "property": "surface energy and band edges", "of": {"face": "(1 1 1)", "termination": "CuS, with S at 1.07 Å and S at 1.50 Å beneath it as cut"}, "method": {"name": "r²SCAN+rVV10 on a slab, with HSE06 for the band edges that are marked so", "program": "dft", "known_error": "In our tests on ten faces, ionisation energies were on average 0.4 eV off in HSE06 and 0.8 in r²SCAN, and up to 1.1 and 1.7 too low (MgO), and seven faces' affinities 0.3 and 0.4 eV off on average, and up to 0.9 and 1.2; the surface energy is untested."}, "notes": ["The cut isn't flat, but goes round some atoms.", "The slab is bare and stoichiometric. A learned potential (PET-OMat) chose its cut and starting positions, from which r²SCAN+rVV10 relaxed it, with its middle held. A reconstruction may have been missed.", "The values leave out spin–orbit coupling.", "The remaining notes are on the crystal's structure and ground state.", "r²SCAN+rVV10 puts Cu's and Ag's filled d levels too high, so such a compound's gap is typically 0.6 to 1.1 eV too narrow, and can close."], "caution": "Some of these results are doubtful; see the notes after them.", "values": {"surface_energy_J_per_m2": null, "ionisation_energy_eV": 5.45, "electron_affinity_eV": 3.96, "ionisation_energy_hse06_eV": 5.86, "electron_affinity_hse06_eV": 3.74, "gap_at_face_eV": 1.49, "tensile_surface_stress_averaged_over_directions_N_per_m": 0.3, "outer_atoms_move_out_from_slab_middle_A": {"S": 0.17, "Cu": -0.41}}, "structure": {"cell": {"a": 5.49, "b": 7.136, "c": 9.16, "beta": 107.48}, "sites": [["Ba", "2e", 0.1905, 0.25, 0.355], ["Cu", "2e", 0.6507, 0.25, 0.7896], ["Ta", "2e", 0.1531, 0.25, 0.7921], ["S", "2e", 0.0059, 0.25, 0.9964], ["S", "2e", 0.7979, 0.25, 0.5767], ["S", "4f", 0.3885, 0.5074, 0.7795]], "relaxed_in": "r²SCAN+rVV10", "starting_structure": "a calculated one from the Alexandria database", "slab": {"atoms": 70, "thickness_A": 17.4, "surface_cell": {"a": 9.0, "b": 11.61, "gamma": 110.0}}}, "ground_state": {"method": "r²SCAN+rVV10", "program": "dft", "energy_above_hull_meV_per_atom": 68, "magnetic_order": "none"}, "notes_on_the_results": {"notes": ["Relaxed in a learned potential, the crystal would itself distort in this face's cell. That may have lowered the surface energy by up to 0.06 J/m², so it isn't given as a value. The slab's free planes may have distorted too, so its other values are less sure.", "Relaxing forms new Cu–S bonds of 2.18 Å in place of severed ones.", "It moves Cu atoms by up to 2.7 Å, so the values are of a face that has rearranged, and may no longer end as it was cut.", "The cut breaks 10.2 Ba–S (3.13 to 3.62 Å) and 4.1 Cu–S (2.27 to 2.32 Å) bonds per nm², besides 2.0 Cu–Ta (2.75 Å) contacts, for the two new faces together.", "Another cut of this face, which the learned potential puts about as low or lower, wasn't calculated to the end or failed a check."]}, "run_times": {"this_property": ["The learned potential PET-OMat, first guess at the structure, which DFT may not use (14 atoms): 6 s on 4 vCPUs (AMD EPYC).", "The learned potential PET-OMat, screening and relaxations of candidate slabs, 4 runs (at most 128 atoms): from 85 s (1 face) to 6.3 min (16 faces) on 16 vCPUs (AMD EPYC), summing to 14 min.", "r²SCAN+rVV10 relaxation in a fixed cell, 10 runs (cell with vacuum): from 41 s (70 atoms, 4 k-points, 8 steps) to 2.7 min (84 atoms, 3 k-points, 11 steps) on 16 vCPUs, summing to 13 min.", "r²SCAN+rVV10 single point, 12 runs (cell with vacuum): from 22 s (42 atoms, 6 k-points) to 87 s (70 atoms, 6 k-points) on 16 vCPUs (Intel Xeon), summing to 9.8 min.", "r²SCAN+rVV10 single point, 3 runs (14 atoms): from 23 s (54 k-points) to 26 s (42 k-points) on 4 vCPUs (Intel Xeon), summing to 75 s.", "r²SCAN+rVV10 single point with band energies, 5 runs (6 k-points, bands at 14 k-points, cell with vacuum): from 1.8 min (70 atoms) to 3.4 min (84 atoms) on 16 vCPUs (Intel Xeon), summing to 13 min.", "r²SCAN+rVV10 single point with band energies, 2 runs (14 atoms, bands at 1 k-point): 17 s (24 k-points) and 25 s (54 k-points) on 4 vCPUs (Intel Xeon).", "HSE06 single point with band energies (14 atoms, 54 k-points, bands at 5 k-points): 36 s on 16 vCPUs (Intel Xeon).", "HSE06 single point, 2 runs (42 atoms, 4 k-points, cell with vacuum): 2.3 min each on 16 vCPUs (Intel Xeon).", "Together these used 15 vCPU-hours.", "These runs were for 5 cuts of its faces together."]}}